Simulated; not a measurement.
{"series": "Guests put into the same voids of amorphous Zr₄₁Si₁₁N₄₈, in which only the guest changes", "guest": "Bi", "host": "amorphous Zr₄₁Si₁₁N₄₈", "what": "One extra Bi atom, put in turn into each cell's roomiest void and the roomiest that lies 4.5 Å or more from that, and the lowest way that was found out of the place in which it comes to rest. That can be the site of a host atom, which it has pushed away. These are single hops, often uphill or with neighbours moving too, and not a path across the film.", "method": "Plane-wave PAW DFT in our DFT code, in neutral cells at the host's own lattice, with a Gaussian smearing of 0.1 eV and no vibrational terms. r²SCAN relaxed the atoms to about 0.025 eV/Å, and ran climbing-image elastic bands to 0.06, at the one k-point (¼, ¼, ¼) and without the program's default test that a top has only one unstable direction. Its energies are single points with a search for lower electronic states, on a shifted 2×2×2 mesh, with a smooth cutoff centred on 510 eV, and are extrapolated to no smearing. PBEsol and RPBE have the same structures, scaled to the host's volume in that functional, with no relaxation or search of their own, so a very low barrier can come out negative. They start from r²SCAN's state, or for a foreign guest from V to Ni afresh, with a moment on it.", "search": "The learned potential PET-MAD-S 1.6 let the guest fall, up to six times, to any lower state that it found within 2 Å or behind a barrier under 0.3 eV. It then pulled it in up to 16 directions until it rested in a well 2 Å or more away, and relaxed up to six of those paths. r²SCAN ran up to four of the lowest. From r²SCAN's start, another learned potential then made bands to up to 32 points around the guest, and r²SCAN ran up to three of the lowest. Where r²SCAN met a lower start, both searches proposed again from there, for up to six rounds in all. r²SCAN's lowest band from the last start that moves the guest 1.8 Å or more is given, with any that ends in a well preferred. In 1 of the voids a like guest's result pointed to a much lower path or site, so its path, or its whole structure with this guest in its place, was tried too, with more rounds from any lower start. ", "definitions": "The solution energy is the cell's with the guest, less the host's and that of an atom of the guest's element. Where the host relaxed to a lower state once the guest was taken out, that state is the reference (host_settled_by_eV). The barrier is the path's top over its start, and the top over the element is the sum of those two. Any settling of the glass along the path counts in its top and end. Where the guest's resting place includes the chief moves of a still lower state, which the same cell reached once a guest was taken out in another run, that one is the reference (host_settled_in_another_run_by_eV). An element's reference is its crystal, relaxed in each functional: rhombohedral Bi. A rate is (kT/h) exp(−barrier/kT), with that prefactor assumed, for a guest that is already at the start. It ignores the hop back, and so is no rate of diffusion. Neighbours lie within 0.45 Å of the sum of the two covalent radii. Charges and volumes are Bader's, and are null where the program warned of unstable basins at or beside the guest, and for Be, whose charges proved erratic. Moments are Hirshfeld's, and in a host that is otherwise no magnet a small one on the cell alone may be an artefact. atoms_near lists those within 3.6 Å of the guest, by their x, y and z from it in Å. band is at the one k-point, and gives each image's distance of the guest from its start in Å, and its energy in eV. Of the other bands, an unfinished one was usually stopped as too high, so its top is no saddle, and one to no well ends under 0.05 eV below its top. band's_warnings are the program's own codes. estimated_change_at_a_relaxed_volume_eV comes from the pressures and the bulk modulus, and isn't included in any value.", "lab_check": "This missed its check. It rests on three loose measurements of Cu's activation energy, with a mark of 25% on average. The last probably includes the energy of solution, and our mean top over the element is 58% under it. We found no value that we could use for amorphous Ta–N, Ta–Si–N, Ti–Si–N, W–N or a carbide. In 32 scored cases in metallic glasses the same barrier was on average 53% off, and too low in all. So these single hops' barriers and rates shouldn't be taken for those of long-range diffusion. No solution energy was checked.", "known_errors": "Sites differ, so in nitrides and carbides a case's mean solution energy has a standard error of about 0.24 eV (34% of its typical size), and its mean barrier one of 0.23 eV (18%). In other hosts those are 0.16 eV (26%) and 0.18 eV (16%). A missed path leaves a barrier too high, and a missed site leaves a solution energy too high and usually its barrier too low. A settling of the glass that no run exposed counts as binding, and leaves a solution energy too low. The later rounds of the search lowered the first round's top by over 0.1 eV in 161 of 791 voids. In 5% of hops the motion across the top is chiefly the host's, so the barrier of the guest's own step may differ. In 15 cases, a search twice as hard from another seed moved 90 solution energies by a mean of 0.24 eV (31% of their mean size): 22 down and 14 up by over 0.1 eV, and at worst by 2.0. It moved 88 barriers by a mean of 0.29 eV (22% of their mean size): 22 down and 24 up by over 0.1 eV, and at worst by 2.5. It moved those 15 cases' mean barriers by a mean of 0.16 eV (12% of their mean size). Going from the one k-point to the mesh moved 1309 barriers of voids and vacancies by a mean of 0.05 eV (5% of their mean size), and a 3×3×3 mesh then moved 16 voids' barriers by a mean of 0.02 eV (1% of their mean size). VASP's r²SCAN, on the same structures, differed from 23 barriers by a mean of 0.005 eV (0.5% of their mean size). The test of a top's order left 13 voids' barriers unchanged, 12 of them in metallic glasses. Three more, in trial cells of nitrides, gave no comparison, as the repeat found a lower start. No larger cell was tried.", "the_host": {"cells": "3 periodic cells with no surface, chosen from four or five for a low energy and no strong Bragg peak, though so small a cell can be partly ordered or demixed. Learned potentials quenched them from the melt (NEP89, under 1 GPa, at about 100 and 500 K/ps; PET-MAD-S 1.6 at about 200 K/ps), with springs to keep hot anions from pairing. The learned PET-MAD-S 1.6 annealed each briefly and kept whichever of 430 or more local disturbances, swaps of unlike atoms among them, lowered it, and r²SCAN relaxed it to about zero stress. Such a glass can still settle further, and a deposited film can be more porous, less pure or crystalline.", "atoms_in_a_cell": {"N": 54, "Si": 12, "Zr": 46}, "in_r²SCAN_without_spin": {"density_g_cm3": 5.44, "one_cell's_rough_bulk_modulus_GPa": 140, "states_at_the_Fermi_level_per_eV_and_atom": 0.15}}, "over_the_voids": {"solution_energy_eV": {"count": 6, "mean": {"r²SCAN": 1.53, "PBEsol": 1.11, "RPBE": 1.76}, "r²SCAN's_range": [0.19, 2.64], "r²SCAN's_standard_error": 0.37, "methods'_agreement_beyond_0.05_eV": {"on_each_member's_sign": {"agree": 5, "disagree": 0, "too_close_to_tell": 1}, "on_each_pair's_order": {"agree": 14, "disagree": 1}}}, "barrier_eV": {"count": 6, "mean": {"r²SCAN": 1.27, "PBEsol": 1.29, "RPBE": 1.09}, "r²SCAN's_range": [0.57, 2.9], "r²SCAN's_standard_error": 0.35, "methods'_agreement_beyond_0.05_eV": {"on_each_member's_sign": {"agree": 6, "disagree": 0}, "on_each_pair's_order": {"agree": 14, "disagree": 1}}}, "top_over_the_element_eV": {"count": 6, "mean": {"r²SCAN": 2.81, "PBEsol": 2.4, "RPBE": 2.85}, "r²SCAN's_range": [1.98, 3.31], "r²SCAN's_standard_error": 0.22, "methods'_agreement_beyond_0.05_eV": {"on_each_member's_sign": {"agree": 6, "disagree": 0}, "on_each_pair's_order": {"agree": 12, "disagree": 3}}}}, "voids": [{"cell": 1, "solution_energy_eV": {"r²SCAN": 2.25, "PBEsol": 2.03, "RPBE": 2.52}, "barrier_eV": {"r²SCAN": 0.99, "PBEsol": 0.85, "RPBE": 0.97}, "top_over_the_element_eV": {"r²SCAN": 3.25, "PBEsol": 2.88, "RPBE": 3.49}, "end_over_start_eV": {"r²SCAN": 0.43, "PBEsol": 0.14, "RPBE": 0.24}, "log10_of_the_hop's_rate_per_s": {"100 °C": {"r²SCAN": -0.5, "PBEsol": 1.4, "RPBE": -0.3, "spread": 1.9}, "400 °C": {"r²SCAN": 5.7, "PBEsol": 6.8, "RPBE": 5.9, "spread": 1.1}}, "in_r²SCAN": {"start's_distance_from_the_void_Å": 1.8, "at_the_start": {"neighbours": {"Zr": {"count": 6, "shortest_Å": 2.78, "mean_Å": 3.09}}, "charge_e": -0.93, "volume_Å³": 31.4, "moment_μB": 0.0, "atoms_near": "Zr -2.22 1.60 0.48; Zr 1.20 -1.48 -2.29; Si -1.12 0.21 2.82; Zr 0.97 2.27 1.79; Zr 2.54 1.42 -1.12; Zr 1.06 -2.86 0.74; N 2.87 -0.92 -0.91; N -3.21 -0.32 -0.03; N 2.73 0.89 1.46; Si 3.08 -0.73 0.78; N -2.16 1.65 -1.86; N -0.98 -3.00 1.04; Zr -2.67 -1.75 1.44; N -0.10 -3.05 -1.74; N 1.36 3.32 0.14"}, "host_atoms_displaced_over_1_Å_at_the_start": {"N": 1}, "rise_in_the_cell's_pressure_on_insertion_GPa": 1.3, "estimated_change_at_a_relaxed_volume_eV": {"solution_energy": -0.06, "barrier": 0.03}, "at_the_top": {"neighbours": {"Zr": {"count": 7, "shortest_Å": 2.7, "mean_Å": 3.14}}, "charge_e": -0.69, "volume_Å³": 29.5, "moment_μB": 0.0, "atoms_near": "Zr 2.00 -1.35 -1.21; Zr -1.24 2.01 1.53; N -1.53 2.35 -0.80; N 0.42 -2.84 -0.62; N -2.67 0.49 1.12; Zr -2.90 0.55 -0.98; Zr 1.40 -2.33 1.68; N 1.01 2.84 1.10; Zr 2.64 1.84 0.16; Si 0.46 0.14 -3.25; N -0.60 -2.47 2.08; Zr -0.99 -2.26 -2.35; N 3.45 -0.42 0.13; Zr -2.27 -1.19 2.43; Si 1.46 2.22 -2.41"}, "moving_most_across_the_top": "the guest", "at_the_end": {"neighbours": {"Si": {"count": 1, "shortest_Å": 2.74, "mean_Å": 2.74}, "Zr": {"count": 6, "shortest_Å": 2.83, "mean_Å": 3.04}}, "charge_e": -0.56, "volume_Å³": 27.8, "moment_μB": 0.0}, "jump_Å": 1.85, "neighbours_left_behind": 3, "other_atoms_that_moved_over_1_Å": ["N 1.4", "Zr 1.2"], "band": [[0.0, 0.0], [0.1, 0.12], [0.1, 0.24], [0.3, 0.65], [0.8, 1.04], [1.2, 1.09], [1.5, 1.06], [1.8, 0.68], [1.9, 0.48]], "other_bands'_tops_eV": ["1.53 (unfinished)", "1.80 (unfinished)", "2.58 (unfinished)"], "moved_with_spin": false, "rise_in_the_cell's_pressure_from_start_to_top_GPa": -0.39}}, {"cell": 1, "solution_energy_eV": {"r²SCAN": 2.64, "PBEsol": 2.1, "RPBE": 2.82}, "barrier_eV": {"r²SCAN": 0.67, "PBEsol": 0.77, "RPBE": 0.45}, "top_over_the_element_eV": {"r²SCAN": 3.31, "PBEsol": 2.87, "RPBE": 3.26}, "end_over_start_eV": {"r²SCAN": 0.31, "PBEsol": 0.47, "RPBE": 0.09}, "log10_of_the_hop's_rate_per_s": {"100 °C": {"r²SCAN": 3.8, "PBEsol": 2.6, "RPBE": 6.9, "spread": 4.3}, "400 °C": {"r²SCAN": 8.1, "PBEsol": 7.4, "RPBE": 9.8, "spread": 2.4}}, "in_r²SCAN": {"start's_distance_from_the_void_Å": 0.3, "at_the_start": {"neighbours": {"N": {"count": 2, "shortest_Å": 2.53, "mean_Å": 2.54}, "Si": {"count": 1, "shortest_Å": 3.02, "mean_Å": 3.02}, "Zr": {"count": 7, "shortest_Å": 2.8, "mean_Å": 3.01}}, "charge_e": -0.34, "volume_Å³": 24.7, "moment_μB": 0.0, "atoms_near": "N 1.13 1.79 1.38; N -1.87 -1.59 -0.65; Zr 0.05 0.36 2.78; Zr -2.06 0.31 -1.96; Zr 1.89 -2.16 0.59; Zr 1.27 0.45 -2.64; Zr -2.80 -0.30 1.04; N 1.90 -0.80 2.20; Si -0.74 -2.24 -1.88; N -2.41 1.89 -0.09; N -0.48 -0.93 -2.96; N 2.79 1.07 -1.09; Zr 3.01 0.71 1.04; Zr 1.38 2.88 -0.69; N -0.36 2.18 -2.54; N 0.42 -3.20 -0.98"}, "host_atoms_displaced_over_1_Å_at_the_start": {}, "rise_in_the_cell's_pressure_on_insertion_GPa": 1.09, "estimated_change_at_a_relaxed_volume_eV": {"solution_energy": -0.04, "barrier": -0.11}, "at_the_top": {"neighbours": {"N": {"count": 2, "shortest_Å": 2.48, "mean_Å": 2.53}, "Si": {"count": 1, "shortest_Å": 3.01, "mean_Å": 3.01}, "Zr": {"count": 7, "shortest_Å": 3.01, "mean_Å": 3.27}}, "charge_e": -0.22, "volume_Å³": 29.8, "moment_μB": 0.0, "atoms_near": "N 1.61 0.60 1.79; N -2.31 -0.64 -0.96; Zr -0.23 1.82 2.38; Si -1.39 -1.25 -2.36; Zr 2.81 -0.94 0.95; Zr -2.94 0.63 0.84; N -0.58 -2.60 -1.71; Zr 0.78 1.54 -2.82; Zr -1.90 -2.73 0.10; Si -1.68 -1.42 2.51; N -0.97 0.16 -3.25; Zr -2.36 1.42 -2.10; Zr 2.67 2.21 0.71; N 0.77 3.26 1.17; N 2.21 2.41 -1.41"}, "moving_most_across_the_top": "Zr, 3.1 Å from the guest", "at_the_end": {"neighbours": {"Si": {"count": 1, "shortest_Å": 2.63, "mean_Å": 2.63}, "Zr": {"count": 5, "shortest_Å": 2.92, "mean_Å": 3.16}}, "charge_e": -0.53, "volume_Å³": 31.6, "moment_μB": 0.0}, "jump_Å": 2.43, "neighbours_left_behind": 7, "other_atoms_that_moved_over_1_Å": ["Zr 1.9", "Zr 1.1", "N 1.1", "Zr 1.1"], "band": [[0.0, 0.0], [0.2, 0.19], [0.4, 0.05], [0.7, 0.14], [1.3, 0.09], [1.3, 0.21], [1.3, 0.67], [1.5, 0.35], [1.9, 0.56], [2.2, 0.42], [2.4, 0.32]], "band's_warnings": ["neb_end_point"], "other_bands'_tops_eV": ["0.88", "0.88", "0.88", "0.88", "0.92", "0.93 (unfinished)"], "moved_with_spin": false, "rise_in_the_cell's_pressure_from_start_to_top_GPa": 0.97}}, {"cell": 2, "took_the_site_of_a_host_atom": "Si", "solution_energy_eV": {"r²SCAN": 0.84, "PBEsol": 0.35, "RPBE": 0.98}, "barrier_eV": {"r²SCAN": 1.46, "PBEsol": 1.54, "RPBE": 1.34}, "top_over_the_element_eV": {"r²SCAN": 2.3, "PBEsol": 1.89, "RPBE": 2.32}, "end_over_start_eV": {"r²SCAN": 1.21, "PBEsol": 1.37, "RPBE": 1.15}, "log10_of_the_hop's_rate_per_s": {"100 °C": {"r²SCAN": -6.8, "PBEsol": -7.9, "RPBE": -5.3, "spread": 2.6}, "400 °C": {"r²SCAN": 2.3, "PBEsol": 1.6, "RPBE": 3.1, "spread": 1.5}}, "in_r²SCAN": {"start's_distance_from_the_void_Å": 1.7, "at_the_start": {"neighbours": {"Si": {"count": 1, "shortest_Å": 2.73, "mean_Å": 2.73}, "Zr": {"count": 6, "shortest_Å": 3.06, "mean_Å": 3.26}}, "charge_e": -0.65, "volume_Å³": 32.4, "moment_μB": 0.0, "atoms_near": "Si 2.48 -0.21 1.12; Zr 0.96 1.42 -2.53; Zr 1.85 2.38 0.75; N -2.14 -2.00 -1.17; Zr -0.91 -1.50 -2.68; Zr -0.80 -3.17 0.13; N -0.54 -2.37 2.19; Si 3.05 0.37 -1.14; Zr 2.19 -2.36 -0.64; N -2.70 -0.29 1.98; Si 0.94 -1.67 2.82; Si -0.38 3.34 -0.76; N 0.64 -0.11 3.48"}, "host_atoms_displaced_over_1_Å_at_the_start": {"N": 1, "Si": 2}, "rise_in_the_cell's_pressure_on_insertion_GPa": 1.06, "estimated_change_at_a_relaxed_volume_eV": {"solution_energy": -0.04, "barrier": -0.09}, "at_the_top": {"neighbours": {"Si": {"count": 2, "shortest_Å": 2.66, "mean_Å": 2.66}, "Zr": {"count": 7, "shortest_Å": 3.05, "mean_Å": 3.32}}, "charge_e": -0.46, "volume_Å³": 29.4, "moment_μB": 0.0, "atoms_near": "Si 1.06 2.16 -1.14; Si 2.14 -1.58 -0.15; N -1.73 -1.62 1.79; N -2.43 -0.32 -1.68; Zr -2.66 1.39 -0.49; Zr 2.90 1.02 0.46; Zr -0.44 -0.54 3.14; N -0.63 1.57 2.78; Zr 2.00 0.07 -2.72; Zr -2.59 -2.18 -0.33; Zr -0.08 3.13 1.57; Zr -1.15 0.84 -3.27"}, "moving_most_across_the_top": "Si, 2.7 Å from the guest", "at_the_end": {"neighbours": {"Si": {"count": 2, "shortest_Å": 2.55, "mean_Å": 2.66}, "Zr": {"count": 7, "shortest_Å": 2.94, "mean_Å": 3.28}}, "charge_e": -0.49, "volume_Å³": 28.9, "moment_μB": 0.0, "cell's_moment_μB": 0.2}, "jump_Å": 1.9, "neighbours_left_behind": 3, "other_atoms_that_moved_over_1_Å": ["Si 2.4", "N 1.0"], "band": [[0.0, 0.0], [0.5, 0.3], [0.9, 0.81], [1.4, 1.32], [1.7, 1.43], [1.8, 1.38], [1.8, 1.31], [1.9, 1.23], [1.9, 1.24], [1.9, 1.23]], "band's_warnings": ["neb_end_point"], "other_bands'_tops_eV": ["1.83", "1.73 (unfinished)", "2.24 (unfinished)", "2.31 (unfinished)", "2.96 (unfinished)", "3.84 (unfinished)"], "moved_with_spin": false, "rise_in_the_cell's_pressure_from_start_to_top_GPa": 0.83}}, {"cell": 2, "solution_energy_eV": {"r²SCAN": 1.41, "PBEsol": 1.18, "RPBE": 1.74}, "barrier_eV": {"r²SCAN": 0.57, "PBEsol": 0.32, "RPBE": 0.36}, "top_over_the_element_eV": {"r²SCAN": 1.98, "PBEsol": 1.5, "RPBE": 2.1}, "end_over_start_eV": {"r²SCAN": 0.16, "PBEsol": 0.09, "RPBE": 0.07}, "log10_of_the_hop's_rate_per_s": {"100 °C": {"r²SCAN": 5.1, "PBEsol": 8.6, "RPBE": 8.1, "spread": 3.5}, "400 °C": {"r²SCAN": 8.8, "PBEsol": 10.7, "RPBE": 10.5, "spread": 1.9}}, "host_settled_by_eV": {"r²SCAN": 0.15}, "in_r²SCAN": {"start's_distance_from_the_void_Å": 0.5, "at_the_start": {"neighbours": {"Si": {"count": 1, "shortest_Å": 2.65, "mean_Å": 2.65}, "Zr": {"count": 4, "shortest_Å": 2.99, "mean_Å": 3.03}}, "charge_e": -0.53, "volume_Å³": 29.5, "moment_μB": 0.0, "cell's_moment_μB": 0.5, "atoms_near": "Si -0.47 -0.93 2.43; N -2.03 -0.56 -2.10; N -0.79 2.33 -1.67; Zr -1.26 1.66 2.15; Zr 2.06 -1.92 1.09; Zr 2.84 1.01 0.37; Zr -1.16 -2.53 -1.26; Si 0.05 3.11 -0.29; N 0.78 -3.12 -0.28; N 3.03 -0.96 -0.79; Si -1.80 1.14 -2.53; N 1.63 2.85 0.51; N 2.61 -0.07 2.11; N -2.21 -2.48 0.68; N -3.21 0.78 0.81"}, "host_atoms_displaced_over_1_Å_at_the_start": {"Si": 1}, "rise_in_the_cell's_pressure_on_insertion_GPa": 1.05, "estimated_change_at_a_relaxed_volume_eV": {"solution_energy": -0.06, "barrier": -0.1}, "at_the_top": {"neighbours": {"Zr": {"count": 6, "shortest_Å": 2.78, "mean_Å": 2.99}}, "charge_e": -0.94, "volume_Å³": 32.6, "moment_μB": 0.0, "atoms_near": "N -1.93 -1.54 -1.27; Zr -1.01 2.56 0.41; Zr 2.50 -1.12 -0.87; Zr -0.29 -2.91 -0.41; N 2.88 0.69 0.23; Zr 0.61 -1.70 2.44; Si -0.52 0.83 2.93; Zr -3.09 -0.48 0.26; Zr 2.04 1.35 2.05; N 1.11 -2.26 -2.21; N -2.79 1.66 -0.95; N 0.94 2.98 1.29"}, "moving_most_across_the_top": "Si, 3.1 Å from the guest", "at_the_end": {"neighbours": {"Zr": {"count": 6, "shortest_Å": 2.8, "mean_Å": 2.98}}, "charge_e": -1.01, "volume_Å³": 33.2, "moment_μB": 0.0}, "jump_Å": 2.27, "neighbours_left_behind": 3, "other_atoms_that_moved_over_1_Å": ["Si 2.8", "Zr 1.5", "N 1.3"], "band": [[0.0, 0.0], [0.1, 0.31], [0.1, 0.18], [0.2, 0.11], [0.6, 0.41], [1.2, 0.45], [1.6, 0.13], [1.9, 0.4], [2.1, 0.57], [2.1, 0.35], [2.3, 0.14]], "band's_warnings": ["neb_end_point"], "other_bands'_tops_eV": ["0.82", "0.82", "0.90 (unfinished)", "5.70 (unfinished)"], "moved_with_spin": false, "rise_in_the_cell's_pressure_from_start_to_top_GPa": 0.82}}, {"cell": 3, "solution_energy_eV": {"r²SCAN": 1.85, "PBEsol": 1.01, "RPBE": 2.03}, "barrier_eV": {"r²SCAN": 1.05, "PBEsol": 1.24, "RPBE": 0.74}, "top_over_the_element_eV": {"r²SCAN": 2.9, "PBEsol": 2.25, "RPBE": 2.76}, "end_over_start_eV": {"r²SCAN": 0.35, "PBEsol": 0.77, "RPBE": 0.07}, "log10_of_the_hop's_rate_per_s": {"100 °C": {"r²SCAN": -1.3, "PBEsol": -3.8, "RPBE": 3.0, "spread": 6.8}, "400 °C": {"r²SCAN": 5.3, "PBEsol": 3.9, "RPBE": 7.6, "spread": 3.7}}, "host_settled_by_eV": {"r²SCAN": 0.19}, "in_r²SCAN": {"start's_distance_from_the_void_Å": 1.5, "at_the_start": {"neighbours": {"N": {"count": 2, "shortest_Å": 2.54, "mean_Å": 2.57}, "Si": {"count": 1, "shortest_Å": 2.89, "mean_Å": 2.89}, "Zr": {"count": 3, "shortest_Å": 3.04, "mean_Å": 3.19}}, "charge_e": -0.3, "volume_Å³": 32.4, "moment_μB": 0.0, "cell's_moment_μB": 0.4, "atoms_near": "N 0.73 0.41 -2.40; N -0.63 -0.34 2.51; Si 2.13 1.08 -1.63; Zr 1.69 2.10 1.39; Si -2.09 -1.06 1.95; Zr -1.77 2.23 1.49; N -3.02 0.16 1.22; N -2.09 -2.40 0.79; Zr 1.71 -1.65 -2.30; N -2.49 0.05 -2.40"}, "host_atoms_displaced_over_1_Å_at_the_start": {"N": 2, "Si": 1, "Zr": 2}, "rise_in_the_cell's_pressure_on_insertion_GPa": 0.35, "estimated_change_at_a_relaxed_volume_eV": {"solution_energy": 0.0, "barrier": -0.11}, "at_the_top": {"neighbours": {"Si": {"count": 2, "shortest_Å": 2.64, "mean_Å": 2.73}, "Zr": {"count": 3, "shortest_Å": 2.88, "mean_Å": 2.93}}, "charge_e": -0.53, "volume_Å³": 30.3, "moment_μB": 0.0, "atoms_near": "Si 2.32 -0.23 -1.25; N 0.39 -1.22 2.47; Si 0.17 2.61 -1.07; Zr -2.25 0.99 -1.50; Zr 1.60 0.55 2.37; N 1.28 -0.97 -2.46; Zr -1.75 1.27 2.09; Si -1.18 -1.89 2.24; N -2.31 -1.10 -2.11; N 0.25 2.02 2.83; N -2.53 -0.81 2.25"}, "moving_most_across_the_top": "the guest", "at_the_end": {"neighbours": {"Si": {"count": 2, "shortest_Å": 2.68, "mean_Å": 2.7}, "Zr": {"count": 6, "shortest_Å": 2.86, "mean_Å": 3.08}}, "charge_e": -0.87, "volume_Å³": 30.0, "moment_μB": 0.0}, "jump_Å": 2.92, "neighbours_left_behind": 3, "other_atoms_that_moved_over_1_Å": ["Si 1.8", "N 1.2", "N 1.1"], "band": [[0.0, 0.0], [0.1, 0.12], [0.3, 0.42], [0.5, 0.3], [0.7, 0.54], [1.4, 1.0], [1.7, 0.92], [1.8, 0.86], [2.3, 0.91], [2.8, 0.59], [2.9, 0.37]], "other_bands'_tops_eV": ["1.11", "2.70 (unfinished)"], "moved_with_spin": false, "rise_in_the_cell's_pressure_from_start_to_top_GPa": 1.6}}, {"cell": 3, "took_the_site_of_a_host_atom": "Si", "solution_energy_eV": {"r²SCAN": 0.19, "PBEsol": -0.02, "RPBE": 0.5}, "barrier_eV": {"r²SCAN": 2.9, "PBEsol": 3.01, "RPBE": 2.67}, "top_over_the_element_eV": {"r²SCAN": 3.09, "PBEsol": 3.0, "RPBE": 3.17}, "end_over_start_eV": {"r²SCAN": 2.75, "PBEsol": 2.95, "RPBE": 2.66}, "log10_of_the_hop's_rate_per_s": {"100 °C": {"r²SCAN": -26.3, "PBEsol": -27.8, "RPBE": -23.2, "spread": 4.6}, "400 °C": {"r²SCAN": -8.6, "PBEsol": -9.4, "RPBE": -6.9, "spread": 2.5}}, "host_settled_in_another_run_by_eV": {"r²SCAN": 0.19}, "in_r²SCAN": {"start's_distance_from_the_void_Å": 1.9, "at_the_start": {"neighbours": {"Si": {"count": 1, "shortest_Å": 2.77, "mean_Å": 2.77}, "Zr": {"count": 7, "shortest_Å": 2.81, "mean_Å": 3.23}}, "charge_e": -0.79, "volume_Å³": 32.1, "moment_μB": 0.0, "atoms_near": "Si -1.75 -0.35 2.12; Zr -2.59 0.08 -1.09; Zr 2.78 -0.72 0.81; N 2.54 -0.68 -1.51; Zr -1.67 2.30 1.14; N 2.29 1.01 2.00; N -0.32 -2.94 -1.40; Zr -1.66 -2.84 0.31; Zr 0.60 0.77 3.26; Zr 1.77 -2.70 -1.08; N -0.09 2.64 2.36; Si 0.91 -3.10 1.53"}, "host_atoms_displaced_over_1_Å_at_the_start": {"N": 1, "Si": 1, "Zr": 2}, "rise_in_the_cell's_pressure_on_insertion_GPa": 1.5, "estimated_change_at_a_relaxed_volume_eV": {"solution_energy": -0.06, "barrier": -0.16}, "at_the_top": {"neighbours": {"Si": {"count": 1, "shortest_Å": 2.99, "mean_Å": 2.99}, "Zr": {"count": 6, "shortest_Å": 2.78, "mean_Å": 3.16}}, "charge_e": -0.94, "volume_Å³": 33.0, "moment_μB": 0.0, "atoms_near": "Zr -2.61 -0.93 -0.30; Zr -1.50 1.42 2.04; Zr 2.61 0.10 -1.29; Si -1.26 -1.40 2.32; N 2.59 1.69 0.19; N 2.55 -1.78 -0.37; Zr 0.89 2.99 -0.44; N -2.04 -1.30 -2.32; N -0.99 3.09 0.85; N -0.31 -3.44 -0.44; Zr -0.44 -0.20 -3.55"}, "moving_most_across_the_top": "N, 3.7 Å from the guest", "at_the_end": {"neighbours": {"Zr": {"count": 6, "shortest_Å": 2.76, "mean_Å": 2.98}}, "charge_e": -1.18, "volume_Å³": 34.3, "moment_μB": 0.0, "cell's_moment_μB": 0.6}, "jump_Å": 2.11, "neighbours_left_behind": 5, "other_atoms_that_moved_over_1_Å": ["N 1.7"], "band": [[0.0, 0.0], [0.1, 0.04], [0.2, 0.12], [0.4, 0.34], [0.8, 0.89], [1.1, 1.72], [1.2, 2.59], [1.4, 2.95], [1.8, 2.84], [2.1, 2.79]], "other_bands'_tops_eV": ["3.77", "4.01 (unfinished)", "4.77 (unfinished)"], "moved_with_spin": false, "rise_in_the_cell's_pressure_from_start_to_top_GPa": 1.15}}], "run_times": ["a search for paths on the learned potential PET-MAD-S 1.6 (113 atoms): 3,334 s on 16 vCPUs (AMD EPYC).", "r²SCAN relaxations and elastic bands in our DFT code, for a guest in a void, 17 runs (113 atoms): 25 to 154 s each on one H100.", "searches for saddles and their ends with a learned potential, and not DFT, 7 runs (113 atoms): 21 to 84 s each on one shared H100.", "searches for lower electronic states, and single points in r²SCAN, PBEsol and RPBE, in our DFT code, 8 runs (112 to 113 atoms): 29 to 133 s each on one H100.", "a search for paths on the learned potential PET-MAD-S 1.6, 2 runs (113 atoms): 1,548 to 1,570 s each on 4 vCPUs (AMD EPYC).", "r²SCAN relaxation of an element's crystal in our DFT code (2 atoms): 18 s on 8 vCPUs (AMD EPYC).", "PBEsol relaxation of an element's crystal in our DFT code (2 atoms): 12 s on 8 vCPUs (AMD EPYC).", "RPBE relaxation of an element's crystal in our DFT code (2 atoms): 13 s on 8 vCPUs (AMD EPYC).", "searches for lower electronic states, and single points in r²SCAN, PBEsol and RPBE, in our DFT code, 3 runs (112 atoms): 25 to 44 s each on one H200."]}